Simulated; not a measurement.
{"formula": "BaTa2O3(PO4)2", "space_group": "R-3m", "property": "phonon spectrum", "method": {"name": "harmonic phonons by finite displacements in r²SCAN", "program": "Our DFT code for the forces and phonopy 4.13 for the interpolation, with our own scripts for the force constants and sums", "known_error": "In our tests of r²SCAN, 11 of 136 crystals with a measured structure had an imaginary mode, and in 7 crystals whose lowest mode was at 20i to 73i cm⁻¹, VASP's lay within 9 cm⁻¹ of it."}, "notes": ["The force constants are from frozen waves at 4 distinct wavevectors, on a superlattice that is at least 10 Å across.", "The LO–TO splitting is from Born charges and ε∞ found by perturbation theory in our DFT code with r²SCAN.", "The optical frequencies at Γ are without the shift of the longitudinal modes.", "The zone's boundary is listed only where a wave doubles the cell.", "The dispersion's lines are in the reciprocal axes of the conventional cell, and run from Γ up to the wave that doubles the primitive cell. A point with * is interpolated, which is least sure for the lowest branches, and can make a real mode imaginary. At ζ = 0 the longitudinal modes have their shift for that direction.", "A negative frequency is an imaginary one.", "Wavevectors q are in the reciprocal axes of the conventional cell.", "The values leave out spin–orbit coupling.", "The remaining notes are on the crystal's structure and ground state.", "In a wide-gap oxide of Ti, V, Nb, Ta, Mo or W, the gap in r²SCAN is typically 0 to 15% below the measured edge of absorption, by our tests."], "caution": "Some of these results are doubtful; see the notes after them.", "structure": {"cell": {"a": 5.29, "c": 29.153}, "sites": [["Ba", "3a", 0, 0, 0], ["Ta", "6c", 0, 0, 0.1292], ["P", "6c", 0, 0, 0.3997], ["O", "6c", 0, 0, 0.3481], ["O", "9d", 0.5, 0, 0.5], ["O", "18h", 0.1588, 0.8412, 0.5819]], "relaxed_in": "r²SCAN", "starting_structure": "a calculated one, made by putting other elements into a structure from the Materials Project or the Crystallography Open Database and relaxing it with the learned potential PET-OMat"}, "values": {"has_imaginary_modes": true, "most_imaginary_frequency_cm-1": -105, "most_imaginary_at": "q = (0, 0, 3/2)", "highest_frequency_cm-1": 1201, "optical_frequencies_at_gamma_cm-1": [-105, -58, -58, 56, 56, 118, 126, 131, 131, 152, 163, 163, 193, 193, 202, 206, 206, 245, 260, 260, 314, 314, 330, 396, 401, 401, 418, 418, 529, 553, 589, 589, 592, 592, 666, 666, 942, 942, 946, 946, 978, 1044, 1079, 1165, 1196], "highest_longitudinal_frequency_at_gamma_cm-1": 1201, "frequencies_at_zone_boundary_cm-1": {"q = (0, 0, 3/2)": [-105, 16, 16, 37, 37, 40, 40, 56, 120, 126, 127, 127, 152, 155, 155, 182, 182, 214, 216, 216, 257, 257, 303, 317, 317, 331, 398, 398, 420, 420, 420, 551, 552, 590, 590, 592, 592, 666, 666, 943, 943, 946, 946, 1036, 1044, 1116, 1197, 1200], "q = (0, 1/2, 1)": [-68, 35, 58, 58, 90, 98, 114, 128, 135, 150, 152, 163, 179, 185, 193, 205, 228, 230, 248, 250, 256, 274, 289, 298, 313, 316, 366, 378, 388, 409, 426, 523, 532, 587, 595, 603, 617, 680, 822, 882, 947, 948, 1012, 1016, 1119, 1122, 1150, 1154], "q = (1/2, 0, 1/2)": [-64, 48, 61, 62, 69, 102, 113, 124, 134, 135, 146, 160, 179, 208, 211, 213, 217, 237, 242, 248, 256, 270, 289, 297, 308, 316, 363, 380, 387, 418, 421, 524, 532, 589, 593, 606, 613, 680, 823, 883, 947, 947, 1013, 1014, 1116, 1126, 1146, 1157]}, "dispersion_cm-1": {"(ζ, 0, 0)": {"ζ = 0": [-105, -58, -52, 0, 0, 0, 56, 56, 118, 126, 131, 131, 153, 163, 184, 193, 202, 206, 206, 245, 260, 260, 280, 314, 330, 350, 396, 401, 401, 418, 419, 529, 553, 589, 590, 592, 592, 666, 777, 942, 947, 947, 978, 1044, 1079, 1099, 1165, 1196], "ζ = 3/4*": [-77, 39, 45, 56, 60, 83, 85, 109, 123, 127, 148, 152, 167, 188, 189, 192, 204, 217, 225, 225, 249, 262, 296, 306, 308, 356, 361, 390, 408, 416, 419, 526, 538, 589, 593, 600, 610, 673, 794, 902, 944, 947, 995, 1029, 1067, 1140, 1165, 1175], "ζ = 1*": [-105, -32, -32, 33, 33, 46, 47, 47, 126, 128, 128, 128, 152, 158, 158, 184, 184, 211, 214, 214, 258, 258, 303, 316, 316, 331, 399, 399, 419, 419, 420, 551, 552, 590, 590, 592, 592, 666, 666, 943, 943, 946, 946, 1036, 1044, 1116, 1196, 1201], "ζ = 3/2": [-68, 35, 58, 58, 90, 98, 114, 128, 135, 150, 152, 163, 179, 185, 193, 205, 228, 230, 248, 250, 256, 274, 289, 298, 313, 316, 366, 378, 388, 409, 426, 523, 532, 587, 595, 603, 617, 680, 822, 882, 947, 948, 1012, 1016, 1119, 1122, 1150, 1154]}, "(ζ, ζ, 0)": {"ζ = 0": [-105, -58, -52, 0, 0, 0, 56, 56, 118, 126, 131, 131, 153, 163, 184, 193, 202, 206, 206, 245, 260, 260, 280, 314, 330, 350, 396, 401, 401, 418, 419, 529, 553, 589, 590, 592, 592, 666, 777, 942, 947, 947, 978, 1044, 1079, 1099, 1165, 1196], "ζ = 1/3*": [51, 55, 70, 93, 109, 111, 113, 129, 129, 145, 160, 166, 203, 207, 211, 217, 225, 225, 230, 237, 270, 273, 273, 281, 308, 314, 363, 391, 400, 404, 407, 521, 530, 585, 602, 611, 611, 679, 850, 851, 956, 956, 1012, 1014, 1131, 1131, 1132, 1137], "ζ = 1/2": [-68, 35, 58, 58, 90, 98, 114, 128, 135, 150, 152, 163, 179, 185, 193, 205, 228, 230, 248, 250, 256, 274, 289, 298, 313, 316, 366, 378, 388, 409, 426, 523, 532, 587, 595, 603, 617, 680, 822, 882, 947, 948, 1012, 1016, 1119, 1122, 1150, 1154]}, "(0, 0, ζ)": {"ζ = 0": [-105, -58, -58, 0, 0, 0, 56, 56, 126, 131, 131, 147, 153, 163, 163, 193, 193, 202, 206, 206, 260, 260, 305, 314, 314, 330, 401, 401, 418, 418, 420, 550, 553, 589, 589, 592, 592, 666, 666, 942, 942, 947, 947, 1036, 1044, 1116, 1196, 1201], "ζ = 3/4*": [-105, -44, -44, 26, 26, 36, 51, 51, 126, 129, 129, 134, 152, 160, 160, 186, 186, 208, 212, 212, 258, 258, 304, 315, 315, 331, 400, 400, 419, 419, 420, 550, 552, 589, 589, 592, 592, 666, 666, 943, 943, 946, 946, 1036, 1044, 1116, 1196, 1201], "ζ = 1*": [-105, -32, -32, 33, 33, 46, 47, 47, 126, 128, 128, 128, 152, 158, 158, 184, 184, 211, 214, 214, 258, 258, 303, 316, 316, 331, 399, 399, 419, 419, 420, 551, 552, 590, 590, 592, 592, 666, 666, 943, 943, 946, 946, 1036, 1044, 1116, 1196, 1201], "ζ = 3/2": [-105, 16, 16, 37, 37, 40, 40, 56, 120, 126, 127, 127, 152, 155, 155, 182, 182, 214, 216, 216, 257, 257, 303, 317, 317, 331, 398, 398, 420, 420, 420, 551, 552, 590, 590, 592, 592, 666, 666, 943, 943, 946, 946, 1036, 1044, 1116, 1197, 1200]}}, "density_of_states": {"bin_width_cm-1": 100, "percent_of_modes": [11, 18, 18, 10, 5, 9, 6, 0, 3, 5, 5, 7, 0], "percent_imaginary": 1.8}, "mean_frequency_cm-1": null, "zero_point_energy_meV_per_atom": null, "vibrational_entropy_J_per_K_mol_atoms": null, "isochoric_heat_capacity_J_per_K_mol_atoms": null}, "ground_state": {"method": "r²SCAN", "program": "our DFT code", "energy_above_hull_meV_per_atom": 0, "magnetic_order": "none"}, "notes_on_the_results": {"notes": ["There are imaginary modes at 4 of the 4 wavevectors that were calculated. The lowest calculated mode is 105i cm⁻¹ at q = (0, 0, 3/2). It has 100% of its kinetic energy on O, and moves the atoms mostly perpendicular to c. O moves furthest. So the crystal would distort at 0 K, unless zero-point motion prevents it. Heat can make such a structure stable, which harmonic phonons can't show.", "The sums over the modes don't count as values, since they need every mode to be real. With every imaginary mode, which is 1.8% of all, taken as a real one of the same size, the sums over the zone give a mean frequency of 435 cm⁻¹, a zero-point energy of 80.8 meV per atom, and at 298 K an entropy of 20.8 and a heat capacity of 17.4 J/(K·mol of atoms). The lowest gap in the spectrum runs from 426 to 521 cm⁻¹."]}, "run_times": {"this_property": ["Our DFT code, r²SCAN single point (16 atoms, 128 k-points): 17 s on 4 vCPUs (AMD EPYC).", "Our DFT code, r²SCAN single point, 54 runs: from 9 s (16 atoms, 128 k-points) to 28 s (32 atoms, 64 k-points) on 16 vCPUs (AMD EPYC), summing to 17 min.", "Our DFT code, r²SCAN DFPT permittivity and Born charges with their ground state (16 atoms, 49 k-points, further k-points of its own for the field's response): 17 s on 16 vCPUs (AMD EPYC).", "phonopy, phonon spectrum and thermal properties from given force constants (16 atoms): 5 s on 4 vCPUs (AMD EPYC).", "phonopy, phonon density of states from given force constants (16 atoms): 3 s on 4 vCPUs (AMD EPYC).", "phonopy, phonon dispersion from given force constants (16 atoms): 1 s on 4 vCPUs (AMD EPYC).", "Together these used 4.7 vCPU-hours."]}}